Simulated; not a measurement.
{"formula": "Zr3TiSi4", "space_group": "Pm", "property": "relaxed structure and formation energy", "method": {"name": "r²SCAN", "program": "dft", "known_error": "On alloys and other crystals with few anions or none in our tests, it missed measured formation enthalpies by 0.05 eV per atom and volumes by 1.5% on average. Its competing phases and elements may have used any of our builds. Put on one zero, their energies agreed within 0.13 meV per atom in nine of ten, but about one magnetic run in fifty ended in another state."}, "notes": ["A learned potential took the relaxation's first steps, and DFT finished it. No distortion of lower symmetry was looked for, except any that an order of spins or orbitals brings, so the crystal may be unstable against one.", "The hull is built from a list of measured and predicted phases of these elements, in the same method. Most of those were relaxed by a learned potential and then loosely by DFT, which in a few left the potential's cell as it was.", "In our tests the cohesive energies of 22 transition metals missed by 0.4 eV per atom on average, and a compound carries its elements' errors in proportion.", "The states at the Fermi level are averaged over about 0.1 eV.", "A label such as Zr1 counts that element's sites, in the structure's order.", "The formation energy is relative to ω-Zr (lower in r²SCAN than its usual form), ω-Ti (lower in r²SCAN than its usual form) and diamond Si.", "Our list of phases has no other structure of this formula, so none was compared."], "values": {"formation_energy_eV_per_atom": -0.909, "energy_above_hull_meV_per_atom": 25, "cohesive_energy_eV_per_atom": 5.96, "band_gap_eV": 0.0, "states_at_fermi_level_per_eV_per_atom": 0.24, "unenhanced_sommerfeld_coefficient_mJ_per_K2_per_mol_of_atoms": 0.56, "density_g_per_cm3": 5.3, "volume_Å3_per_atom": 16.99, "magnetic_order": "none", "dimensions_of_bonding": 3, "is_polar": true, "nearest_neighbours_Å": {"Si–Si": 2.44, "Ti–Si": 2.65, "Zr–Si": 2.68}, "neighbours": {"Zr1": "7 Si at 2.71 to 2.95 Å, 2 Ti at 3.34 Å and 8 Zr at 3.38 to 3.75 Å", "Zr2": "7 Si at 2.68 to 2.86 Å, 6 Zr at 3.34 to 3.75 Å and 4 Ti (2 at 3.36 and 2 at 3.40 Å)", "Zr3": "7 Si at 2.75 to 2.91 Å and 6 Zr (2 at 3.34, 2 at 3.38 and 2 at 3.39 Å)", "Ti": "7 Si (4 at 2.65, 1 at 2.71 and 2 at 2.83 Å) and 6 Zr (2 at 3.34, 2 at 3.36 and 2 at 3.40 Å)", "Si1, Si2 and Si4": "2 Si at 2.44 to 2.46 Å, 2 Ti at 2.65 to 2.83 Å and 5 Zr at 2.68 to 2.95 Å", "Si3": "2 Si at 2.44 Å (101° apart), 6 Zr at 2.71 to 2.84 Å and 1 Ti at 2.83 Å"}, "shortest_distances_of_other_pairs_Å": {"Ti–Ti": 3.75}, "lowest_mixture_of_other_formulas": [{"formula": "ZrSi", "space_group": "Cmcm", "share_of_atoms": 0.75, "formation_energy_eV_per_atom": -0.98, "structure_is_from": "the Materials Project"}, {"formula": "TiSi", "space_group": "Pnma", "share_of_atoms": 0.25, "formation_energy_eV_per_atom": -0.796, "structure_is_from": "the Materials Project"}], "energy_above_that_mixture_meV_per_atom": 25}, "structure": {"cell": {"a": 5.249, "b": 3.753, "c": 6.898, "beta": 90.56}, "sites": [["Zr", "1a", 0, 0, 0], ["Zr", "1a", 0.2469, 0, 0.4979], ["Zr", "1b", 0.4998, 0.5, 0.8504], ["Ti", "1b", 0.7502, 0.5, 0.3502], ["Si", "1a", 0.52, 0, 0.1416], ["Si", "1a", 0.7358, 0, 0.6203], ["Si", "1b", 0.0071, 0.5, 0.7129], ["Si", "1b", 0.2367, 0.5, 0.2203]], "relaxed_in": "r²SCAN", "before_relaxation": {"source": "a calculated one from the Open Quantum Materials Database", "space_group": "Pm", "cell": {"a": 5.26, "b": 3.764, "c": 6.917, "beta": 90.58}, "sites": [["Zr", "1a", 0, 0, 0], ["Zr", "1a", 0.247, 0, 0.4984], ["Zr", "1b", 0.5005, 0.5, 0.8514], ["Ti", "1b", 0.7498, 0.5, 0.3511], ["Si", "1a", 0.5209, 0, 0.1429], ["Si", "1a", 0.7354, 0, 0.6203], ["Si", "1b", 0.0083, 0.5, 0.7134], ["Si", "1b", 0.2347, 0.5, 0.2209]]}}, "notes_on_the_results": {"notes": ["The relaxed crystal is itself among the listed phases, one from OQMD.", "No lower state came from starting with parallel or opposed spins.", "It has no gap, as the valence and conduction bands overlap, by at least 0.57 eV."]}, "run_times": {"relaxation_and_ground_state": ["The learned potential PET-MAD, first guess at the structure, which DFT may not use (8 atoms): 20 s on 4 vCPUs (AMD EPYC).", "r²SCAN single point, 8 runs (8 atoms): from 11 s (240 k-points, light settings) to 28 s (240 k-points, spin-polarised, light settings) on 4 vCPUs (AMD EPYC), summing to 2.5 min.", "r²SCAN single point, 6 runs: from 11 s (8 atoms, 630 k-points) to 15 s (16 atoms, 128 k-points, spin-polarised, light settings) on 16 vCPUs (AMD EPYC), summing to 82 s.", "r²SCAN relaxation (8 atoms, 280 k-points, 6 steps): 16 s on 16 vCPUs (AMD EPYC).", "r²SCAN single point with band energies, 2 runs (8 atoms, 336 k-points): 13 s (bands at 452 k-points) and 30 s (bands at 1,495 k-points) on 16 vCPUs (AMD EPYC).", "r²SCAN single point with band energies, 2 runs (8 atoms, 336 k-points): 20 s (bands at 15 k-points) and 21 s (bands at 54 k-points) on 4 vCPUs (AMD EPYC).", "Together these used 51 vCPU-minutes."]}}